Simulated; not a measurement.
{"formula": "Pd5CdAs", "space_group": "P4/mmm", "property": "relaxed structure and formation energy", "method": {"name": "r²SCAN", "program": "dft", "known_error": "On alloys and other crystals with few anions or none in our tests, it missed measured formation enthalpies by 0.05 eV per atom and volumes by 1.5% on average. Its competing phases and elements may have used one too. Put on one zero, their energies agreed within 0.13 meV per atom in nine of ten, but about one magnetic run in fifty ended in another state."}, "notes": ["A learned potential took the relaxation's first steps, and DFT finished it. No distortion of lower symmetry was looked for, except any that an order of spins or orbitals brings, so the crystal may be unstable against one.", "The hull is built from a list of measured and predicted phases of these elements, in the same method. Most of those were relaxed by a learned potential and then loosely by DFT, which in a few left the potential's cell as it was.", "In our tests the cohesive energies of 22 transition metals missed by 0.4 eV per atom on average, and a compound carries its elements' errors in proportion.", "The states at the Fermi level are averaged over about 0.1 eV.", "A label such as Pd1 counts that element's sites, in the structure's order.", "Our list of phases has no other structure of this formula, so none was compared."], "structure": {"cell": {"a": 4.005, "c": 7.043}, "sites": [["Pd", "1a", 0, 0, 0], ["Pd", "4i", 0, 0.5, 0.2896], ["Cd", "1c", 0.5, 0.5, 0], ["As", "1b", 0, 0, 0.5]], "relaxed_in": "r²SCAN", "before_relaxation": {"source": "a calculated one from the Materials Project", "space_group": "P4/mmm", "cell": {"a": 4.008, "c": 7.064}, "sites": [["Pd", "1a", 0, 0, 0], ["Pd", "4i", 0, 0.5, 0.2898], ["Cd", "1c", 0.5, 0.5, 0], ["As", "1b", 0, 0, 0.5]]}}, "values": {"formation_energy_eV_per_atom": -0.415, "energy_above_hull_meV_per_atom": 0, "cohesive_energy_eV_per_atom": 3.91, "band_gap_eV": 0.0, "states_at_fermi_level_per_eV_per_atom": 0.29, "unenhanced_sommerfeld_coefficient_mJ_per_K2_per_mol_of_atoms": 0.69, "density_g_per_cm3": 10.57, "volume_Å3_per_atom": 16.14, "magnetic_order": "none", "dimensions_of_bonding": 3, "is_polar": false, "nearest_neighbours_Å": {"Pd–As": 2.49, "Pd–Cd": 2.83}, "neighbours": {"Pd1": "4 Cd at 2.83 Å and 8 Pd at 2.86 Å [cuboctahedron]", "Pd2": "2 As at 2.49 Å (107° apart), 7 Pd (4 at 2.83, 2 at 2.86 and 1 at 2.96 Å) and 2 Cd at 2.86 Å", "Cd": "12 Pd (4 at 2.83 and 8 at 2.86 Å) [cuboctahedron]", "As": "8 Pd at 2.49 Å [AsPd₈ cube]"}, "lowest_mixture_of_other_formulas": [{"formula": "Pd3As", "space_group": "I-4", "share_of_atoms": 0.571, "formation_energy_eV_per_atom": -0.368, "structure_is_from": "the Materials Project"}, {"formula": "Pd2Cd", "space_group": "Pnma", "share_of_atoms": 0.429, "formation_energy_eV_per_atom": -0.369, "structure_is_by_analogy": true}], "energy_above_that_mixture_meV_per_atom": -47}, "notes_on_the_results": {"notes": ["The formation energy is relative to fcc Pd (ferromagnetic in r²SCAN, unlike the real metal; the moments lower it by about 10 meV per atom), hcp Cd and black As (not its usual form).", "The relaxed crystal is itself among the listed phases, one from the Materials Project, and the Materials Project or the COD lists a sample in its space group.", "No lower state came from starting with parallel spins."]}, "run_times": {"relaxation_and_ground_state": ["r²SCAN single point, 5 runs (7 atoms): from 8 s (72 k-points, spin-polarised) to 16 s (720 k-points) on 4 vCPUs (AMD EPYC), summing to 53 s.", "r²SCAN relaxation (7 atoms, 384 k-points, 4 steps): 14 s on 4 vCPUs (AMD EPYC).", "r²SCAN single point with band energies (7 atoms, 384 k-points, bands at 193 k-points): 17 s on 4 vCPUs (AMD EPYC).", "Together these used 5.6 vCPU-minutes."]}}